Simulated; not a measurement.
{"formula": "PdIn5", "space_group": "Pmma", "property": "orbital make-up of the electronic states", "method": {"name": "r²SCAN, with Löwdin's projections of the states", "program": "our DFT code", "known_error": "In our tests on 61 crystals, our DFT code and VASP agreed within 0.05 eV on a centre and 1 point on a share nine times in ten, but another choice of orbitals often changes a share by 10 to 60% of itself, and typically moves a centre by 0.1 eV, or by 0.3 for an early metal's d and 0.7 for a metal's p."}, "notes": ["Our DFT code projects the states on free atoms' orbitals, made orthogonal by Löwdin's method, and our own script averages over energy, so counts and shares are approximate.", "A shell's centre is the mean energy of the middle 80% of its filled states, over all its element's atoms, and its marks are the means around their 10% and 90% points. Its count includes its share of the bonds, so a formally empty shell has one too.", "Energies are from the Fermi level, and states are counted down to −12 eV, or −17 for In 5s and In 5p. A shell may have gaps between its marks, so its centre is a mean and needn't be a level. Weight in a distant band can pull a mark far out, and the centre too.", "Densities of states are of both spins, and are converged to about 5%, except beside narrow peaks and in dips. Those at the Fermi level are averaged over about 0.1 eV, so beside a steep edge they take in its tail.", "The rest of the states lies in shells that aren't named, such as most elements' outer s, or in no orbital, as between the atoms. Most metals' empty p shells aren't projected on, so their neighbours' counts and shares take in part of that weight.", "These states are calculated without spin–orbit coupling, which would split In 5p."], "structure": {"cell": {"a": 8.787, "b": 4.245, "c": 7.547}, "sites": [["Pd", "2e", 0.25, 0, 0.2024], ["In", "2a", 0, 0, 0], ["In", "2e", 0.25, 0, 0.5704], ["In", "2f", 0.25, 0.5, 0.9026], ["In", "4j", 0.057, 0.5, 0.3143]], "relaxed_in": "r²SCAN", "starting_structure": "a calculated one from the Alexandria database"}, "values": {"filled_shells": {"Pd 4d": {"electrons_per_atom": 9.3, "centre_eV": -3.69, "lower_mark_eV": -4.9, "upper_mark_eV": -2.3}, "In 5s": {"electrons_per_atom": 1.2, "centre_eV": -5.17, "lower_mark_eV": -8.7, "upper_mark_eV": -1.3}, "In 5p": {"electrons_per_atom": 1.8, "centre_eV": -3.58, "lower_mark_eV": -7.8, "upper_mark_eV": -0.7}}, "states_at_the_fermi_level_per_eV_per_atom": 0.35, "mean_states_per_eV_per_atom_in_ranges_from_the_fermi_level": {"−1.5 to 0 eV": 0.39, "−0.3 to 0 eV": 0.33, "0 to 0.3 eV": 0.35, "0 to 1.5 eV": 0.41}, "shares_at_the_fermi_level_percent": {"In 5p": 59, "In 5s": 28, "Pd 4d": 9, "the rest": 4}, "states_at_the_fermi_level_per_eV_per_atom_of_its_element": {"Pd 4d": 0.19, "In 5s": 0.12, "In 5p": 0.24}}, "ground_state": {"method": "r²SCAN", "program": "our DFT code", "energy_above_hull_meV_per_atom": 39, "magnetic_order": "none"}, "notes_on_the_results": {"notes": ["Within 1.5 eV of the Fermi level the density of states, per eV and atom and averaged over about 0.1 eV, is highest (0.47) at the upper end of that range. Within 1.5 eV of the Fermi level it is lowest (0.33) at −0.25 eV.", "The remaining notes are on the crystal's structure and ground state.", "Another structure of this formula, one built by analogy with a form of PdAuIn₄, in space group P4/mmm, lies 20 meV per atom below the crystal."]}, "run_times": {"this_property": ["Our DFT code, r²SCAN single point with density of states (12 atoms, 180 k-points, 1,152-point k-mesh for the density of states): 34 s on 16 vCPUs (AMD EPYC)."]}}